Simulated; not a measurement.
{"formula": "Ag4SF2", "space_group": "P2_1/m", "property": "orbital make-up of the electronic states", "method": {"name": "r²SCAN, with Löwdin's projections of the states", "program": "our DFT code", "known_error": "In our tests on 61 crystals, our DFT code and VASP agreed within 0.05 eV on a centre and 1 point on a share nine times in ten, but another choice of orbitals often changes a share by 10 to 60% of itself, and typically moves a centre by 0.1 eV, or by 0.3 for an early metal's d and 0.7 for a metal's p."}, "notes": ["Our DFT code projects the states on free atoms' orbitals, made orthogonal by Löwdin's method, and our own script averages over energy, so counts and shares are approximate.", "A shell's centre is the mean energy of the middle 80% of its filled states, over all its element's atoms, and its marks are the means around their 10% and 90% points. Its count includes its share of the bonds, so a formally empty shell has one too.", "What a shell has below the lowest energy that is counted, as in the 2s bands of N, O and F, is left out, so its count can be short.", "Energies are from the Fermi level, and states are counted down to −12 eV. A shell may have gaps between its marks, so its centre is a mean and needn't be a level. Weight in a distant band can pull a mark far out, and the centre too.", "Densities of states are of both spins, and are converged to about 5%, except beside narrow peaks and in dips. Those at the Fermi level are averaged over about 0.1 eV, so beside a steep edge they take in its tail.", "The rest of the states lies in shells that aren't named, such as most elements' outer s, or in no orbital, as between the atoms. Most metals' empty p shells aren't projected on, so their neighbours' counts and shares take in part of that weight.", "The remaining notes are on the crystal's structure and ground state.", "r²SCAN puts Cu's and Ag's filled d levels too high, so such a compound's gap is typically 0.6 to 1.1 eV too narrow, and can close."], "caution": "The crystal's structure or ground state is in some doubt; see the notes after the results.", "values": {"filled_shells": {"Ag 4d": {"electrons_per_atom": 9.8, "centre_eV": -3.22, "lower_mark_eV": -5.0, "upper_mark_eV": -1.8}, "S 3p": {"electrons_per_atom": 4.9, "centre_eV": -3.25, "lower_mark_eV": -5.8, "upper_mark_eV": -0.4}, "F 2p": {"electrons_per_atom": 5.7, "centre_eV": -4.55, "lower_mark_eV": -6.0, "upper_mark_eV": -2.1}}, "states_at_the_fermi_level_per_eV_per_atom": 0.014, "mean_states_per_eV_per_atom_in_ranges_from_the_fermi_level": {"−1.5 to 0 eV": 0.46, "−0.3 to 0 eV": 0.27, "0 to 0.3 eV": 0.006, "0 to 1.5 eV": 0.039}, "shares_at_the_fermi_level_percent": {"S 3p": 51, "Ag 4d": 39, "F 2p": 4, "the rest": 6}, "states_at_the_fermi_level_per_eV_per_atom_of_its_element": {"Ag 4d": 0.009, "S 3p": 0.05, "F 2p": 0.002}}, "structure": {"cell": {"a": 6.308, "b": 5.914, "c": 7.143, "beta": 114.11}, "sites": [["Ag", "2e", 0.2026, 0.25, 0.0752], ["Ag", "2e", 0.7208, 0.25, 0.8645], ["Ag", "4f", 0.2668, 0.0058, 0.612], ["S", "2e", 0.9908, 0.25, 0.7068], ["F", "2e", 0.4215, 0.25, 0.4073], ["F", "2e", 0.5845, 0.25, 0.0901]], "relaxed_in": "r²SCAN", "starting_structure": "a calculated one from the Alexandria database"}, "ground_state": {"method": "r²SCAN", "program": "our DFT code", "energy_above_hull_meV_per_atom": 47, "magnetic_order": "none"}, "notes_on_the_results": {"notes": ["Within 1.5 eV of the Fermi level the density of states, per eV and atom and averaged over about 0.1 eV, is highest (0.72) at −0.85 eV. It stays above half of that from −1.28 to −0.18 eV. Within 1.5 eV of the Fermi level it is lowest (0.006) at +0.10 eV.", "The remaining notes are on the crystal's structure and ground state.", "Started from a learned potential's guess instead, DFT relaxes the crystal into another form, with space group Cmcm and 16.56 Å³ per atom, which is 6 meV per atom lower, and which the energy above the hull doesn't count."]}, "run_times": {"this_property": ["Our DFT code, r²SCAN single point with density of states (14 atoms, 6×6×6 k-mesh, 1,320-point k-mesh for the density of states): 30 s on 16 vCPUs (AMD EPYC)."]}}